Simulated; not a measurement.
{"formula": "Ca2Ge", "space_group": "Pnma", "property": "electric field gradients and quadrupole couplings", "method": {"name": "r²SCAN", "program": "dft", "known_error": "In our tests on 74 crystals, 83 quadrupole couplings of various elements lay typically 10% from the measured ones, and within 25% four times in five, though small ones can be far off."}, "notes": ["The gradients are for atoms at rest. Vzz is the tensor's principal value of largest size. A coupling is the size of eQVzz/h, for the isotope's tabulated quadrupole moment Q (Stone, IAEA, INDC(NDS)-0833, 2021). A site's number counts its element's sites in the structure's order."], "structure": {"cell": {"a": 7.654, "b": 4.832, "c": 9.015}, "sites": [["Ca", "4c", 0.0188, 0.25, 0.1768], ["Ca", "4c", 0.1531, 0.25, 0.5757], ["Ge", "4c", 0.2536, 0.25, 0.8965]], "relaxed_in": "r²SCAN", "starting_structure": "a calculated one from the Materials Project"}, "values": {"sites": {"Ca1": {"Vzz_1e21_V_per_m2": 0.98, "asymmetry": 0.54, "Vzz_axis": "along c", "isotope": "43Ca", "quadrupole_coupling_size_MHz": 0.971, "highest_NQR_line_MHz": 0.202}, "Ca2": {"Vzz_1e21_V_per_m2": 1.29, "asymmetry": 0.06, "Vzz_axis": "towards a neighbouring Ge", "isotope": "43Ca", "quadrupole_coupling_size_MHz": 1.27, "highest_NQR_line_MHz": 0.272}, "Ge": {"Vzz_1e21_V_per_m2": 1.12, "asymmetry": 0.54, "isotope": "73Ge", "quadrupole_coupling_size_MHz": 5.3, "highest_NQR_line_MHz": 0.862}}}, "ground_state": {"method": "r²SCAN", "program": "dft", "energy_above_hull_meV_per_atom": 0, "magnetic_order": "none"}, "notes_on_the_results": {"notes": ["The remaining notes are on the crystal's structure and ground state.", "At its size, the gap in r²SCAN is typically 20 to 40% too narrow, by our tests, and can be under half the real one."]}, "run_times": {"this_property": ["r²SCAN single point with electric field gradients (12 atoms, 120 k-points): 9 s on 4 vCPUs (AMD EPYC)."]}}